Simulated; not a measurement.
{"formula": "YFeSi2", "space_group": "P2_1/m", "property": "altermagnetism and spin splitting", "method": {"name": "r²SCAN", "program": "dft", "known_error": "Its classing of a given order agreed with a second analysis for all 137 antiferromagnets in our tests, so it is as sure as the calculated order and structure."}, "notes": ["In the calculated order, spins are opposed in half of the Fe–Fe pairs at 2.97 Å and in half at 3.88 Å. The real crystal's pattern can be another."], "caution": "The crystal's structure or ground state is in some doubt; see the notes after the results.", "values": {"is_altermagnet": false, "largest_spin_moment_within_a_sphere_μB": 0.84}, "structure": {"cell": {"a": 4.259, "b": 3.958, "c": 7.946, "beta": 103.48}, "sites": [["Y", "2e", 0.1058, 0.25, 0.2076], ["Fe", "2e", 0.3848, 0.25, 0.6109], ["Si", "2e", 0.4558, 0.25, 0.9024], ["Si", "2e", 0.8274, 0.25, 0.505]], "relaxed_in": "r²SCAN", "starting_structure": "a calculated one, made by putting other elements into a structure from the Materials Project or the Crystallography Open Database and relaxing it with the learned potential PET-OMat"}, "ground_state": {"method": "r²SCAN", "program": "dft", "energy_above_hull_meV_per_atom": 0, "magnetic_order": "antiferromagnetic"}, "notes_on_the_results": {"notes": ["It isn't an altermagnet, since a translation takes one spin's atoms to the other's, which makes the two spins' bands the same at every k-point. None of the orders that were searched is one.", "The remaining notes are on the crystal's structure and ground state.", "Learned potentials relaxed some other structures of this formula and put them higher, and DFT didn't calculate them, so one may still be lower.", "DFT often gives a metal weak moments that the real one lacks, so this one's may not be real.", "In its magnetic order, a distortion shifts atoms by up to 0.01 Å, which is averaged out in the structure that is given."]}}